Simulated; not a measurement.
{"formula": "Cs2Rb2KCuSb2", "space_group": "R-3m", "property": "effective masses", "method": {"name": "r²SCAN+rVV10 without spin–orbit coupling or phonons, as the bare bands' conductivity masses, averaged over each edge's carriers at 300 K", "program": "The DFT code and BoltzTraP2 26.3.1", "known_error": "We have no test on bands as narrow as its holes', whose masses depend strongly on the functional, and whose real carriers often hop as small polarons, while in our tests the electrons' masses of 12 semiconductors were 8% off HSE06's."}, "notes": ["A carrier's mass is the harmonic mean over directions.", "The distance to the next band is the least at one k-point, among the states within 0.1 eV of the edge.", "Spin–orbit coupling on its heavy atoms can change the masses markedly.", "Coordinates of k are in the reciprocal axes of the conventional cell.", "The remaining notes are on the crystal's structure and ground state.", "The gap in r²SCAN+rVV10 is typically 20 to 30% too narrow, by our tests."], "structure": {"cell": {"a": 6.227, "c": 28.432}, "sites": [["Cs", "6c", 0, 0, 0.1421], ["Rb", "6c", 0, 0, 0.2847], ["K", "3a", 0, 0, 0], ["Cu", "3b", 0, 0, 0.5], ["Sb", "6c", 0, 0, 0.4123]], "relaxed_in": "r²SCAN+rVV10", "starting_structure": "a calculated one from the Open Quantum Materials Database"}, "values": {"electron_mass_mₑ": 0.24, "electron_masses_by_direction_mₑ": {"in the ab plane": 0.27, "along c": 0.2}, "electron_density_of_states_mass_mₑ": 0.24, "effective_density_of_conduction_states_at_300_K_per_cm3": 2.9e+18, "conduction_bottom_at": "Γ", "distance_to_the_next_conduction_band_eV": 0.61, "hole_mass_mₑ": 3.5, "hole_masses_by_direction_mₑ": {"in the ab plane": 2.5, "along c": 17}, "hole_density_of_states_mass_mₑ": 8.0, "effective_density_of_valence_states_at_300_K_per_cm3": 5.6e+20, "valence_top_at": "zone-boundary point k = (0.5, 0, 0.5)", "distance_to_the_next_valence_band_eV": 0.0}, "ground_state": {"method": "r²SCAN+rVV10", "program": "dft", "energy_above_hull_meV_per_atom": 33, "magnetic_order": "none"}, "run_times": {"this_property": ["r²SCAN+rVV10 single point with band energies, 2 runs (8 atoms, 32 k-points): 23 s (bands at 28 k-points) and 26 s (bands at 55 k-points) on 4 vCPUs (Intel Xeon).", "r²SCAN+rVV10 single point with band energies, 4 runs (8 atoms, 32 k-points): from 12 s (bands at 152 k-points) to 20 s (bands at 180 k-points) on 16 vCPUs (Intel Xeon), summing to 65 s.", "BoltzTraP2, band interpolation and Boltzmann transport (8 atoms, 4 bands, 375 irreducible k-points): 7 s on 4 vCPUs (AMD EPYC).", "Together these used 21 vCPU-minutes."]}}